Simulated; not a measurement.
{"material": "amorphous SiO₂/largely crystalline HfO₂ with an oxide layer of 75% P and 25% Ba", "family": "dipole layers between amorphous silica and largely crystalline hafnia", "design": {"dopant": "P", "codopant": "Ba", "share": 25}, "added_cations_1e14_per_cm2": {"Ba": 1.81, "P": 5.44}, "method": "Learned potentials made this structure. NEP89 quenched the two films, and PET-MAD relaxed them, and then, with every mass set to 25 u, melted the middle of the stack at 5000 K, held it at 3200 K for 4.5 ps, cooled it to 1400 K in 9 ps and then to 100 K, and relaxed it. r²SCAN at 500 eV (PAW, Γ point, dipole correction) then relaxed it for up to 12 steps, towards 0.12 eV/Å. Atoms tagged 0 stayed where the potentials put them, and those tagged 2 moved as one body. The undoped stacks' and crystalline oxides' values were calculated beforehand in the DFT code, with the same PAW files. A threshold shift is the vacuum step of a blank, which is the same stack with a layer of HfO₂, less this stack's. In trials with P alone, no chain of bonds joined the silica to the hafnia in 3 of 16 cells. The shift of such a cell is that of two separate faces with the oxide between them, and not of a bonded gate stack.", "check_against_measurements": "This method missed its check: for six elements, differences between mean shifts were 0.32 V off, where 0.25 was allowed and predicting no change gives 0.44. That supports a large change's direction, and not its size. The other quantities are unchecked. No measured shift was compared for Ba. No measured shift was compared for P.", "limits": "There is no silicon channel, gate metal or fixed charge, and the layer was put at the interface by hand. The potentials have no explicit long-range electrostatics. PET-MAD's energies favour large dipoles more than r²SCAN's do, so it probably exaggerates differences between layers. The slab's free faces can set its gap. The melt's height is fixed by an assumed volume for each oxide, which the added thickness mostly repeats.", "note": "This is one small glass. Its step scatters from glass to glass by 0.6 to 1.2 V, depending on the layer, so only the mean of many is a prediction. A state's shares are as the DFT code divides it among the atoms, and another division would give other shares.", "zero_of_the_shifts": "The blank only adds HfO₂ to HfO₂, which should shift nothing, yet its vacuum step lies 0.26 ± 0.05 V from that of the stack with no layer, for an unknown cause. So the zero of these shifts is unsure by about that much, and those from the blank were mostly more negative than the measured ones.", "threshold_shift_of_all_cells_V": {"mean": -0.817, "standard_error": 0.097, "cells": 127, "mean_from_the_stack_with_no_layer": -0.553}, "r2SCAN": {"vacuum_step_hafnia_less_silica_eV": -0.789, "slab_gap_eV": 4.075, "highest_filled_state_shares": {"O": 0.93, "Si": 0.0, "Hf": 0.03, "Ba": 0.01, "P": 0.03}, "lowest_empty_state_shares": {"O": 0.4, "Si": 0.0, "Hf": 0.6, "Ba": 0.0, "P": 0.0}, "threshold_shift_V": 0.015, "largest_force_left_eV_per_angstrom": 0.578, "dopants": {"Ba": {"effective_coordination_number": 5.12, "oxygen_bond_angstrom": 2.681, "share_of_its_oxygens_on_Si": 0.11, "share_of_its_oxygens_on_Hf": 0.44}, "P": {"effective_coordination_number": 3.81, "oxygen_bond_angstrom": 1.536, "share_of_its_oxygens_on_Si": 0.14, "share_of_its_oxygens_on_Hf": 0.48}}, "Si_O_Si_bridges": 46, "oxygens_on_one_Si": 4, "O_O_bonds": 0}, "structure_from_the_learned_potentials": {"cell_angstrom": [10.5, 10.5, 30.0], "elements": "O O O O O O Si O O O O Si O Si O O O O O O Si Si O O O Si O O Si Si O O Si O O O Si Si O O O Si O Si O Si O O O O O Si Si Si O O Si Si O Si O Si O Si O O O Si O O O Si O O O Hf O O O Hf Hf Hf O O O Hf Hf O O O O O O O O O O O Hf O O Hf O Hf O Hf O O Hf Hf O O Hf O O Hf Hf Hf O O O O O Hf Hf Hf O O O O O O Hf O O O Hf Hf O O Hf Hf O O O Ba P O O O Ba O O O O O P O O P O O P O P O O P O", "tags": "1000110101101101010001000110101111010011010010111001100011011011001000101211222212112122121222211111122121122121211221122221211112122112111222121111111111111111111111111", "positions_angstrom": [[10.415, 4.078, 12.389], [0.661, 9.747, 8.111], [6.392, 0.08, 5.846], [7.056, 6.276, 7.736], [9.32, 1.211, 11.719], [6.599, 4.441, 9.623], [3.548, 4.322, 8.357], [1.151, 0.573, 12.975], [1.014, 5.761, 5.488], [2.448, 8.505, 9.941], [6.442, 7.842, 13.298], [2.032, 4.522, 5.787], [3.877, 6.957, 11.545], [6.494, 9.349, 9.922], [0.21, 8.219, 5.993], [8.617, 2.093, 9.395], [8.786, 9.761, 6.835], [3.664, 5.406, 9.521], [6.623, 9.384, 8.26], [3.448, 2.837, 9.005], [7.683, 5.137, 8.666], [3.655, 8.502, 11.057], [4.848, 4.446, 7.388], [6.923, 8.059, 5.91], [3.56, 4.6, 5.135], [10.352, 6.007, 9.482], [4.972, 4.444, 11.671], [0.083, 6.417, 7.899], [1.735, 9.831, 9.325], [8.781, 2.547, 7.86], [7.191, 8.071, 10.641], [2.39, 4.692, 11.682], [1.933, 9.68, 13.3], [3.246, 9.427, 12.357], [0.452, 0.403, 5.732], [1.192, 2.347, 11.023], [10.4, 6.648, 6.289], [6.131, 1.59, 6.413], [0.564, 4.568, 9.787], [8.927, 7.622, 12.472], [1.228, 3.154, 5.338], [1.057, 3.93, 11.192], [7.602, 1.926, 6.972], [0.953, 1.858, 6.299], [0.316, 6.922, 10.778], [5.069, 4.354, 5.782], [8.764, 5.84, 9.649], [4.938, 9.196, 10.367], [7.173, 2.831, 11.548], [2.431, 1.623, 6.908], [10.278, 2.245, 7.353], [0.437, 1.026, 11.586], [8.011, 1.594, 10.812], [3.51, 1.493, 8.1], [5.62, 2.829, 5.461], [5.017, 1.381, 7.567], [7.359, 7.311, 12.122], [6.551, 4.35, 11.254], [8.871, 6.285, 5.803], [3.749, 5.388, 11.142], [0.789, 10.402, 10.494], [7.275, 6.494, 6.144], [7.249, 5.643, 11.93], [10.475, 7.321, 12.345], [2.263, 4.556, 7.399], [8.531, 4.134, 7.728], [7.077, 0.278, 10.548], [10.399, 9.663, 6.665], [6.222, 5.468, 5.389], [3.064, 0.186, 8.91], [0.898, 8.511, 12.906], [7.186, 9.444, 6.725], [1.485, 4.104, 14.427], [3.991, 10.226, 24.853], [2.447, 9.838, 14.857], [9.166, 7.793, 20.762], [9.227, 2.58, 22.851], [7.487, 7.786, 24.807], [7.493, 10.229, 24.856], [5.738, 3.827, 24.435], [5.928, 2.491, 20.681], [7.49, 1.169, 23.33], [2.174, 10.07, 19.509], [5.533, 9.211, 18.878], [3.988, 2.534, 24.802], [0.32, 10.154, 18.707], [3.993, 6.414, 23.329], [9.24, 0.05, 23.042], [7.791, 3.514, 20.034], [3.987, 4.977, 24.861], [9.084, 0.765, 19.165], [2.233, 2.573, 22.85], [0.493, 4.973, 24.865], [9.235, 7.827, 22.85], [5.742, 0.051, 23.038], [0.18, 3.648, 20.391], [5.943, 1.21, 19.137], [0.637, 6.697, 21.244], [2.078, 2.55, 20.652], [7.251, 6.552, 21.192], [0.554, 1.289, 21.208], [5.742, 9.079, 24.428], [5.736, 2.577, 22.847], [3.915, 5.613, 19.442], [7.488, 4.978, 24.865], [9.253, 2.221, 20.647], [9.212, 5.945, 19.919], [0.483, 2.531, 24.806], [9.237, 3.828, 24.44], [5.686, 8.053, 20.65], [5.742, 5.298, 23.046], [4.006, 6.721, 21.209], [7.49, 6.417, 23.335], [2.291, 6.909, 19.24], [7.044, 10.135, 16.744], [2.244, 9.076, 24.428], [0.494, 6.411, 23.333], [7.327, 10.212, 18.629], [2.483, 4.446, 20.274], [2.249, 7.823, 22.843], [7.482, 2.535, 24.808], [3.997, 7.784, 24.801], [9.241, 5.301, 23.053], [2.208, 8.247, 20.752], [3.99, 1.165, 23.328], [0.648, 5.483, 19.49], [5.628, 6.662, 19.113], [7.552, 8.997, 20.463], [3.395, 2.25, 18.762], [0.498, 7.782, 24.8], [10.318, 2.534, 16.158], [2.241, 5.295, 23.043], [9.241, 9.08, 24.433], [4.04, 9.271, 20.858], [3.557, 10.399, 17.114], [0.491, 10.222, 24.859], [7.286, 5.407, 19.486], [4.111, 0.109, 19.172], [3.976, 1.579, 21.084], [2.238, 0.047, 23.039], [0.489, 1.163, 23.332], [2.239, 3.827, 24.436], [0.227, 9.024, 20.43], [5.742, 7.826, 22.843], [2.283, 2.698, 16.579], [6.088, 1.118, 14.957], [9.179, 7.368, 17.403], [1.232, 9.462, 17.013], [8.228, 2.355, 14.835], [4.768, 2.516, 16.599], [6.239, 7.678, 15.802], [0.822, 1.72, 18.325], [5.421, 4.301, 20.02], [0.354, 6.187, 13.482], [9.156, 8.711, 18.355], [9.5, 4.509, 14.72], [2.662, 9.347, 16.382], [7.493, 1.344, 21.31], [8.28, 3.939, 16.869], [3.636, 3.013, 17.409], [8.987, 7.729, 15.979], [0.742, 4.189, 17.832], [8.941, 3.345, 15.692], [3.348, 8.024, 16.358], [0.3, 4.677, 13.808], [10.464, 6.676, 17.842], [7.877, 6.611, 17.872], [0.871, 2.82, 17.262], [3.688, 4.512, 17.69]]}, "structure_after_r2SCAN": {"cell_angstrom": [10.5, 10.5, 30.0], "elements": "O O O O O O Si O O O O Si O Si O O O O O O Si Si O O O Si O O Si Si O O Si O O O Si Si O O O Si O Si O Si O O O O O Si Si Si O O Si Si O Si O Si O Si O O O Si O O O Si O O O Hf O O O Hf Hf Hf O O O Hf Hf O O O O O O O O O O O Hf O O Hf O Hf O Hf O O Hf Hf O O Hf O O Hf Hf Hf O O O O O Hf Hf Hf O O O O O O Hf O O O Hf Hf O O Hf Hf O O O Ba P O O O Ba O O O O O P O O P O O P O P O O P O", "tags": "1000110101101101010001000110101111010011010010111001100011011011001000101211222212112122121222211111122121122121211221122221211112122112111222121111111111111111111111111", "positions_angstrom": [[10.37, 3.964, 12.243], [0.661, 9.747, 8.111], [6.392, 0.08, 5.846], [7.056, 6.276, 7.736], [9.28, 1.129, 11.663], [6.582, 4.442, 9.602], [3.548, 4.322, 8.357], [1.058, 0.458, 12.917], [1.014, 5.761, 5.488], [2.468, 8.399, 9.748], [6.49, 8.012, 13.102], [2.032, 4.522, 5.787], [3.802, 6.919, 11.528], [6.505, 9.321, 9.889], [0.21, 8.219, 5.993], [8.602, 2.065, 9.379], [8.786, 9.761, 6.835], [3.664, 5.429, 9.49], [6.623, 9.384, 8.26], [3.448, 2.837, 9.005], [7.683, 5.137, 8.666], [3.636, 8.418, 10.901], [4.848, 4.446, 7.388], [6.923, 8.059, 5.91], [3.56, 4.6, 5.135], [10.362, 5.914, 9.443], [4.94, 4.435, 11.625], [0.083, 6.417, 7.899], [1.755, 9.782, 9.286], [8.781, 2.547, 7.86], [7.273, 8.049, 10.518], [2.353, 4.592, 11.564], [1.912, 9.578, 13.061], [3.182, 9.473, 12.053], [0.452, 0.403, 5.732], [1.168, 2.226, 10.924], [10.4, 6.648, 6.289], [6.131, 1.59, 6.413], [0.524, 4.434, 9.664], [8.969, 7.54, 12.34], [1.228, 3.154, 5.338], [1.032, 3.813, 11.071], [7.602, 1.926, 6.972], [0.953, 1.858, 6.299], [0.392, 6.758, 10.74], [5.069, 4.354, 5.782], [8.771, 5.804, 9.658], [4.961, 9.069, 10.271], [7.162, 2.828, 11.508], [2.431, 1.623, 6.908], [10.278, 2.245, 7.353], [0.396, 0.93, 11.516], [7.976, 1.581, 10.781], [3.51, 1.493, 8.1], [5.62, 2.829, 5.461], [5.017, 1.381, 7.567], [7.4, 7.318, 12.007], [6.519, 4.342, 11.228], [8.871, 6.285, 5.803], [3.7, 5.354, 11.108], [0.79, 10.266, 10.483], [7.275, 6.494, 6.144], [7.188, 5.652, 11.913], [10.5, 7.156, 12.291], [2.263, 4.556, 7.399], [8.531, 4.134, 7.728], [7.017, 0.264, 10.566], [10.399, 9.663, 6.665], [6.222, 5.468, 5.389], [3.064, 0.186, 8.91], [0.948, 8.343, 12.768], [7.186, 9.444, 6.725], [1.522, 3.901, 14.211], [4.219, 9.352, 23.982], [2.557, 9.594, 14.531], [9.377, 6.945, 19.889], [9.455, 1.706, 21.981], [7.715, 6.912, 23.937], [7.721, 9.355, 23.985], [5.966, 2.954, 23.565], [6.183, 1.739, 19.868], [7.718, 0.295, 22.46], [2.436, 9.392, 18.906], [5.827, 8.404, 18.142], [4.216, 1.66, 23.932], [0.54, 9.496, 18.202], [4.221, 5.54, 22.459], [9.468, -0.824, 22.171], [7.99, 2.807, 19.464], [4.215, 4.103, 23.99], [9.311, 0.133, 18.348], [2.461, 1.7, 21.98], [0.721, 4.099, 23.995], [9.463, 6.954, 21.979], [5.97, -0.823, 22.168], [0.446, 2.882, 19.596], [6.165, 0.455, 18.345], [0.879, 5.857, 20.391], [2.3, 1.696, 19.718], [7.489, 5.697, 20.291], [0.739, 0.43, 20.293], [5.97, 8.205, 23.557], [5.964, 1.703, 21.977], [4.153, 4.744, 18.526], [7.716, 4.104, 23.994], [9.475, 1.522, 19.865], [9.452, 5.094, 19.054], [0.711, 1.657, 23.935], [9.465, 2.954, 23.569], [5.947, 7.148, 19.805], [5.97, 4.424, 22.175], [4.281, 5.804, 20.332], [7.718, 5.543, 22.465], [2.559, 6.113, 18.39], [7.319, 9.409, 16.121], [2.472, 8.202, 23.558], [0.722, 5.537, 22.462], [7.599, 9.496, 17.99], [2.759, 3.578, 19.384], [2.477, 6.949, 21.973], [7.71, 1.661, 23.938], [4.225, 6.91, 23.93], [9.469, 4.427, 22.182], [2.46, 7.423, 19.934], [4.218, 0.291, 22.457], [0.894, 4.721, 18.658], [5.847, 5.828, 18.168], [7.788, 8.18, 19.742], [3.653, 1.404, 17.876], [0.726, 6.908, 23.929], [10.36, 1.919, 15.604], [2.47, 4.422, 22.172], [9.469, 8.206, 23.562], [4.304, 8.379, 20.098], [3.85, 9.442, 16.587], [0.719, 9.349, 23.988], [7.56, 4.55, 18.488], [4.395, -0.694, 18.523], [4.216, 0.766, 20.244], [2.466, -0.826, 22.169], [0.717, 0.289, 22.462], [2.467, 2.953, 23.565], [0.483, 8.201, 19.762], [5.971, 6.952, 21.973], [2.429, 1.84, 15.726], [6.529, 0.151, 14.127], [9.433, 6.789, 16.642], [1.405, 8.755, 16.52], [8.159, 2.073, 14.517], [4.902, 1.535, 15.615], [6.092, 7.132, 15.568], [1.095, 1.08, 17.652], [5.681, 3.463, 19.01], [0.319, 6.006, 13.424], [9.438, 8.038, 17.719], [9.531, 4.177, 14.605], [2.774, 8.662, 15.797], [7.724, 0.49, 20.434], [8.498, 3.314, 16.732], [3.866, 2.114, 16.495], [9.24, 7.26, 15.262], [1.11, 3.516, 17.009], [9.025, 2.864, 15.4], [3.291, 7.319, 15.414], [0.307, 4.486, 13.679], [10.68, 6.004, 17.039], [8.117, 6.056, 17.108], [1.114, 2.115, 16.522], [3.972, 3.616, 16.751]]}, "run_times": ["melt and quench of 2 cells with the learned potential PET-MAD, 64 runs (169 atoms): 2,009 to 7,471 s each on 4 vCPUs (AMD EPYC, Intel Xeon).", "r²SCAN relaxation, 128 runs (169 atoms): 152 to 1,384 s each on 16 vCPUs (AMD EPYC, Intel Xeon).", "HSE06 single point, 4 runs (169 atoms): 619 to 763 s each on 16 vCPUs (AMD EPYC)."]}